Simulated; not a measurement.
{"formula": "GeS2", "space_group": "P2_1/c", "property": "relaxed structure and ground state", "method": {"name": "PBEsol", "program": "VASP 6.6.1", "in_general": "The crystal is relaxed with density functional theory in VASP, a plane-wave PAW code, using PBEsol, a GGA functional, with spin. DFT starts from a learned potential's guess (PET-MAD or PET-OMat) where that lies near the starting structure, and from the starting structure too where the guess goes far. A few collinear magnetic orders are tried wherever a moment survives, and the relaxation keeps the starting symmetry unless such an order lowers it. All this is at 0 K, for perfectly ordered crystals, without zero-point energy, spin–orbit coupling, a Hubbard U or long-range dispersion forces. VASP gives the energies, forces and stresses, and our own optimiser moves the atoms and the cell, with the stress corrected for the finite cutoff."}, "values": {"volume_Å3_per_atom": 26.86, "density_g_per_cm3": 2.82, "formation_energy_eV_per_atom": -0.333, "band_gap_eV": 2.25, "least_direct_gap_eV": 2.25, "magnetic_order": "none"}, "structure": {"cell": {"a": 6.736, "b": 16.211, "c": 11.806, "beta": 90.95}, "sites": [["Ge", "4e", 0.1657, 0.1576, 0.2843], ["Ge", "4e", 0.1585, 0.6882, 0.7727], ["Ge", "4e", 0.3431, 0.1501, 0.7265], ["Ge", "4e", 0.3324, 0.4987, 0.7089], ["S", "4e", 0.0908, 0.1714, 0.6064], ["S", "4e", 0.1585, 0.6841, 0.2035], ["S", "4e", 0.1552, 0.6008, 0.6279], ["S", "4e", 0.2247, 0.0406, 0.3792], ["S", "4e", 0.2712, 0.118, 0.114], ["S", "4e", 0.3464, 0.2418, 0.8663], ["S", "4e", 0.3431, 0.0246, 0.8033], ["S", "4e", 0.4071, 0.6635, 0.8942]], "relaxed_in": "PBEsol", "starting_structure": "a measured one from the Crystallography Open Database", "before_relaxation": {"space_group": "P2_1/c", "cell": {"a": 6.72, "b": 16.101, "c": 11.436, "beta": 90.88}, "sites": [["Ge", "4e", 0.157, 0.1531, 0.2787], ["Ge", "4e", 0.1734, 0.6927, 0.7777], ["Ge", "4e", 0.3286, 0.1514, 0.7202], ["Ge", "4e", 0.3396, 0.5026, 0.7057], ["S", "4e", 0.0728, 0.1681, 0.6], ["S", "4e", 0.1687, 0.6773, 0.2141], ["S", "4e", 0.1767, 0.6091, 0.6236], ["S", "4e", 0.221, 0.037, 0.3774], ["S", "4e", 0.2708, 0.1126, 0.1067], ["S", "4e", 0.3274, 0.2436, 0.8631], ["S", "4e", 0.3339, 0.0255, 0.7989], ["S", "4e", 0.4211, 0.6684, 0.902]]}}, "measured": ["Measured at an unlisted temperature: a = 6.720 Å, b = 16.101 Å, c = 11.436 Å and β = 90.88° (Dittmar and Schäfer, Acta Crystallographica B 31, 2060, 1975; COD 2106673). The relaxed volume is 4.2% larger. In the measured cell, the relaxed fractional coordinates put every atom within 0.21 Å of its measured place."], "notes_on_the_results": {"notes": ["Relaxed GeS₂: space group P2_1/c, 48 atoms in the primitive cell, 26.86 Å³ per atom, 2.82 g/cm³", "Neighbours: Ge1, Ge2, Ge3 and Ge4 have 4 S at 2.22 to 2.25 Å [GeS₄ tetrahedron, angles 98 to 116°]. S1, S2, S3, S4, S5, S6, S7 and S8 have 2 Ge at 2.22 to 2.25 Å (81 to 101° apart). The shortest Ge–Ge distance is 2.92 Å.", "The strongest bonds, judged by their lengths, form layers, and the shortest contact between those is S–S at 3.55 Å.", "DFT ends in this structure both from the starting structure and from a learned potential's guess.", "Formation energy: −0.333 eV per atom, from Ge (space group Fd-3m) and orthorhombic S₈ (space group Fddd).", "Magnetism: no moments survive from a start with parallel spins.", "Band gap (PBEsol): 2.25 eV, direct, at Γ."]}, "run_times": {"this_calculation": ["The learned potential PET-MAD, first guess at the structure, which DFT may not use (48 atoms): 14 s on 4 vCPUs (Intel Xeon).", "VASP, PBEsol single point, 2 runs (48 atoms, spin-polarised, light settings): 5.2 min (6 k-points) and 5.7 min (4 k-points) on 32 vCPUs.", "The learned potential PET-OMat, finite-difference Hessian to precondition DFT's relaxation, 3 runs (48 atoms): 15 to 24 s each on 4 vCPUs (AMD EPYC), summing to 56 s.", "VASP, PBEsol relaxation, 3 runs (48 atoms): from 14 min (4 k-points, 6 steps) to 30 min (20 k-points, 5 steps) on 32 vCPUs, summing to 61 min.", "VASP, PBEsol single point with band energies (48 atoms, 8 k-points, bands at 32 k-points): 23 min on 32 vCPUs (AMD EPYC).", "Together these used 51 vCPU-hours."]}}